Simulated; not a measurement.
{"material": "Al₃Sc(111) on TaN(10−11) (ε-TaN structure)", "family": "metal films on ceramics with which they would react", "design": {"metal": "Al3Sc(111)", "substrate": "epsilon-TaN(10-11)"}, "interface": "Al₃Sc(111) on TaN(10−11) (ε-TaN structure)", "metal_structure": "L1₂", "model": "A clean film on a clean face, at 0 K. It is strained to a common cell with at least six of its atoms to a layer, and never to a smaller one or a multiple of that, even where the two lattices match, so it usually meets the face at many different sites. The work of adhesion is the work to part them, or twice the metal's surface energy if that is less. The contact angle follows from it by the Young–Dupré equation.", "method": "r²SCAN+rVV10 with PAW at 450 eV, in the DFT code. The learned potential PET-MAD searched for the face's reconstruction and the film's placing, and DFT relaxed the lowest that it found, with the ceramic's lower half held and the film's outer layers rigid. There is no dipole correction. Each material's crystal and surface energy, and an insulator's band edges, were calculated once beforehand, and aren't among this design's timed runs.", "check_against_measurements": {"summary": "This method failed its check. On 45 pairs that would react, changes in the work of adhesion were 1.3 J/m² from those of liquid drops, mostly read at second hand, where 0.45 was allowed and predicting none gives 0.94. Under half of the large changes had the right sign. The drops' works were divided by 0.78, for temperature. A real drop lies on the products of its reaction, while this film lies on the unreacted crystal. The angle was not scored, and the height and any barrier are unchecked.", "properties": {}}, "warnings": ["To fit the cell, the film is strained by over 7% in one direction, far more than a thick film would hold. The work to part is that strained film's, while the metal's surface energy, which sets the contact angle and caps the work of adhesion, is the unstrained one.", "The film is perfectly ordered, and none of its elements is let gather at a face. Its contact angle is only formal."], "work_of_adhesion_J_per_m2": 2.73, "work_to_part_J_per_m2": 2.73, "work_to_part_before_sides_relax_J_per_m2": 3.34, "work_to_part_by_PET_MAD_J_per_m2": 2.27, "given_back_as_sides_relax_J_per_m2": {"film": 0.25, "ceramic": 0.35}, "contact_angle_degrees": 35, "metal_surface_energy_J_per_m2": 1.5, "ceramic_surface_energy_mean_of_both_faces_J_per_m2": 2.94, "first_layer_above_highest_ceramic_atom_angstrom": 1.62, "first_layer_to_nearest_ceramic_atom": {"Al–N": {"least_angstrom": 1.88, "mean_angstrom": 2.73, "film_atoms": 12, "film_atoms_near_the_least": 3, "near_means_within_angstrom": 0.35}, "Al–Ta": {"least_angstrom": 2.77, "mean_angstrom": 2.88, "film_atoms": 12, "film_atoms_near_the_least": 12, "near_means_within_angstrom": 0.35}, "Sc–N": {"least_angstrom": 2.13, "mean_angstrom": 2.46, "film_atoms": 4, "film_atoms_near_the_least": 3, "near_means_within_angstrom": 0.35}, "Sc–Ta": {"least_angstrom": 2.79, "mean_angstrom": 2.97, "film_atoms": 4, "film_atoms_near_the_least": 4, "near_means_within_angstrom": 0.35}}, "in_the_top_angstrom_of_a_cell_of_the_bare_face": "2 N and 2 Ta", "area_angstrom2": 111.1, "film_principal_strains": [0.0386, -0.0726], "angle_as_laid_between_film_shortest_in_plane_bond_and_face_shortest_repeat_degrees": 27.3, "k_mesh": [3, 3, 1], "crystals": ["TaN is indexed in P-62m, with a = 5.189 Å, c = 2.904 Å, as DFT relaxed it. It started from the Crystallography Open Database's entry 2106407, which PET-MAD relaxed first.", "Al₃Sc is indexed in Pm-3m, with a = 4.079 Å, as DFT relaxed it. It started from the Materials Project's entry mp-2121, which PET-MAD relaxed first."], "structure_relaxed_by_PET_MAD": {"cell_angstrom": [[4.528, -9.338, 0.0], [9.629, 4.669, 0.0], [0.0, 0.0, 28.979]], "elements": ["N", "N", "N", "N", "Ta", "Ta", "Ta", "Ta", "Ta", "Ta", "Ta", "Ta", "N", "N", "N", "N", "Ta", "Ta", "Ta", "Ta", "N", "N", "N", "N", "N", "N", "N", "N", "Ta", "Ta", "Ta", "Ta", "Ta", "Ta", "Ta", "Ta", "N", "N", "N", "N", "Ta", "Ta", "Ta", "Ta", "N", "N", "N", "N", "N", "N", "N", "N", "Ta", "Ta", "Ta", "Ta", "Ta", "Ta", "Ta", "Ta", "N", "N", "N", "N", "Ta", "Ta", "Ta", "Ta", "N", "N", "N", "N", "N", "N", "N", "N", "Ta", "Ta", "Ta", "Ta", "Ta", "Ta", "Ta", "Ta", "N", "N", "N", "N", "Ta", "Ta", "Ta", "Ta", "N", "N", "N", "N", "Al", "Al", "Al", "Al", "Al", "Al", "Al", "Al", "Al", "Al", "Al", "Al", "Sc", "Sc", "Sc", "Sc", "Al", "Al", "Al", "Al", "Al", "Al", "Al", "Al", "Al", "Al", "Al", "Al", "Sc", "Sc", "Sc", "Sc", "Al", "Al", "Al", "Al", "Al", "Al", "Al", "Al", "Al", "Al", "Al", "Al", "Sc", "Sc", "Sc", "Sc", "Al", "Al", "Al", "Al", "Al", "Al", "Al", "Al", "Al", "Al", "Al", "Al", "Sc", "Sc", "Sc", "Sc"], "positions_angstrom": [[2.119, -2.95, 5.5], [5.802, 1.719, 5.5], [4.383, -7.619, 5.5], [8.066, -2.95, 5.5], [6.18, -2.812, 6.058], [9.863, 1.857, 6.058], [3.916, 1.857, 6.058], [12.127, -2.812, 6.058], [3.024, -1.421, 6.386], [6.706, 3.248, 6.386], [5.288, -6.09, 6.386], [8.97, -1.421, 6.386], [4.543, -4.224, 6.328], [8.226, 0.445, 6.328], [2.279, 0.445, 6.328], [10.49, -4.224, 6.328], [2.479, -4.6, 6.712], [6.162, 0.069, 6.712], [0.215, 0.069, 6.712], [8.426, -4.6, 6.712], [4.848, -1.648, 7.314], [8.53, 3.021, 7.314], [7.112, -6.317, 7.314], [10.794, -1.648, 7.314], [6.761, -3.621, 7.854], [10.444, 1.048, 7.854], [4.497, 1.048, 7.854], [12.708, -3.621, 7.854], [4.664, -3.505, 8.384], [8.346, 1.164, 8.384], [6.928, -8.174, 8.384], [10.61, -3.505, 8.384], [1.694, -2.048, 8.793], [9.905, -6.717, 8.793], [3.958, -6.717, 8.793], [7.641, -2.048, 8.793], [0.797, -0.227, 8.791], [9.008, -4.896, 8.791], [3.061, -4.896, 8.791], [6.744, -0.227, 8.791], [4.669, -0.623, 9.193], [8.351, 4.046, 9.193], [6.933, -5.292, 9.193], [10.615, -0.623, 9.193], [3.47, -2.334, 9.752], [7.152, 2.336, 9.752], [5.734, -7.003, 9.752], [9.416, -2.334, 9.752], [5.342, -4.295, 10.279], [9.018, 0.372, 10.29], [3.08, 0.383, 10.298], [11.286, -4.309, 10.314], [3.252, -4.194, 10.83], [6.922, 0.489, 10.855], [0.994, 0.471, 10.851], [9.192, -4.186, 10.87], [6.205, -2.746, 11.271], [9.923, 1.896, 11.277], [8.477, -7.403, 11.285], [12.169, -2.762, 11.267], [5.337, -0.917, 11.262], [9.038, 3.71, 11.252], [7.607, -5.58, 11.268], [11.28, -0.948, 11.218], [3.25, -1.297, 11.655], [11.476, -5.986, 11.689], [5.519, -5.973, 11.631], [9.177, -1.31, 11.641], [2.076, -3.024, 12.195], [5.721, 1.677, 12.221], [4.317, -7.708, 12.184], [7.972, -3.0, 12.205], [1.698, -0.266, 12.779], [9.882, -4.908, 12.768], [3.94, -4.968, 12.695], [7.587, -0.252, 12.733], [5.441, -0.191, 13.338], [9.214, 4.392, 13.298], [7.711, -4.845, 13.364], [11.449, -0.296, 13.249], [4.8, -3.392, 13.726], [8.642, 1.176, 13.755], [2.548, 1.345, 13.784], [10.782, -3.4, 13.842], [3.923, -1.607, 13.637], [7.639, 2.961, 13.719], [6.146, -6.222, 13.613], [9.832, -1.61, 13.632], [1.875, -1.998, 14.119], [5.452, 2.756, 14.071], [4.091, -6.655, 14.025], [7.719, -1.898, 14.055], [6.576, -3.587, 14.756], [10.538, 0.864, 14.626], [4.408, 1.058, 14.724], [12.684, -3.782, 14.592], [7.843, -5.992, 16.229], [3.181, -2.266, 16.496], [12.534, -3.194, 16.373], [7.934, -0.098, 16.225], [5.475, -7.108, 16.368], [10.111, 1.374, 16.381], [10.077, -4.624, 16.3], [5.655, -1.241, 16.307], [5.502, -4.418, 16.221], [0.831, -0.549, 16.263], [10.089, -1.825, 16.235], [5.735, 1.508, 16.432], [3.282, 0.509, 16.511], [2.832, -4.982, 16.258], [7.842, 3.269, 15.905], [7.768, -3.108, 16.601], [4.851, 0.287, 18.775], [4.626, -5.566, 18.69], [9.572, 2.7, 18.694], [9.478, -3.189, 18.77], [2.393, -0.86, 18.795], [11.858, -1.972, 18.724], [7.252, 1.501, 18.681], [7.051, -4.448, 18.791], [2.451, 2.055, 18.781], [2.305, -3.711, 18.728], [7.236, 4.44, 18.62], [7.136, -1.386, 18.758], [4.782, -2.659, 18.708], [0.05, 0.871, 18.745], [9.563, -0.274, 18.728], [4.859, 3.205, 18.727], [1.652, 0.672, 21.124], [11.137, -0.495, 21.124], [6.466, 3.007, 21.124], [6.323, -2.83, 21.124], [4.059, 1.839, 21.124], [3.916, -3.997, 21.124], [8.873, 4.174, 21.124], [8.73, -1.662, 21.124], [3.987, -1.079, 21.124], [3.844, -6.915, 21.124], [8.802, 1.256, 21.124], [8.658, -4.581, 21.124], [6.251, -5.748, 21.124], [1.58, -2.246, 21.124], [11.066, -3.413, 21.124], [6.394, 0.088, 21.124], [7.832, -5.942, 23.479], [3.161, -2.441, 23.479], [12.647, -3.608, 23.479], [7.975, -0.106, 23.479], [5.425, -7.11, 23.479], [10.383, 1.061, 23.479], [10.239, -4.775, 23.479], [5.568, -1.273, 23.479], [5.496, -4.192, 23.479], [0.825, -0.69, 23.479], [10.311, -1.857, 23.479], [5.64, 1.645, 23.479], [3.232, 0.478, 23.479], [3.089, -5.359, 23.479], [8.047, 2.812, 23.479], [7.904, -3.024, 23.479]]}, "structure_relaxed_by_DFT": {"cell_angstrom": [[4.528, -9.338, 0.0], [9.629, 4.669, 0.0], [0.0, 0.0, 28.979]], "elements": ["N", "N", "N", "N", "Ta", "Ta", "Ta", "Ta", "Ta", "Ta", "Ta", "Ta", "N", "N", "N", "N", "Ta", "Ta", "Ta", "Ta", "N", "N", "N", "N", "N", "N", "N", "N", "Ta", "Ta", "Ta", "Ta", "Ta", "Ta", "Ta", "Ta", "N", "N", "N", "N", "Ta", "Ta", "Ta", "Ta", "N", "N", "N", "N", "N", "N", "N", "N", "Ta", "Ta", "Ta", "Ta", "Ta", "Ta", "Ta", "Ta", "N", "N", "N", "N", "Ta", "Ta", "Ta", "Ta", "N", "N", "N", "N", "N", "N", "N", "N", "Ta", "Ta", "Ta", "Ta", "Ta", "Ta", "Ta", "Ta", "N", "N", "N", "N", "Ta", "Ta", "Ta", "Ta", "N", "N", "N", "N", "Al", "Al", "Al", "Al", "Al", "Al", "Al", "Al", "Al", "Al", "Al", "Al", "Sc", "Sc", "Sc", "Sc", "Al", "Al", "Al", "Al", "Al", "Al", "Al", "Al", "Al", "Al", "Al", "Al", "Sc", "Sc", "Sc", "Sc", "Al", "Al", "Al", "Al", "Al", "Al", "Al", "Al", "Al", "Al", "Al", "Al", "Sc", "Sc", "Sc", "Sc", "Al", "Al", "Al", "Al", "Al", "Al", "Al", "Al", "Al", "Al", "Al", "Al", "Sc", "Sc", "Sc", "Sc"], "positions_angstrom": [[2.119, -2.95, 5.5], [5.802, 1.719, 5.5], [4.383, -7.619, 5.5], [8.066, -2.95, 5.5], [6.18, -2.812, 6.058], [9.863, 1.857, 6.058], [3.916, 1.857, 6.058], [12.127, -2.812, 6.058], [3.024, -1.421, 6.386], [6.706, 3.248, 6.386], [5.288, -6.09, 6.386], [8.97, -1.421, 6.386], [4.543, -4.224, 6.328], [8.226, 0.445, 6.328], [2.279, 0.445, 6.328], [10.49, -4.224, 6.328], [2.479, -4.6, 6.712], [6.162, 0.069, 6.712], [0.215, 0.069, 6.712], [8.426, -4.6, 6.712], [4.848, -1.648, 7.314], [8.53, 3.021, 7.314], [7.112, -6.317, 7.314], [10.794, -1.648, 7.314], [6.761, -3.621, 7.854], [10.444, 1.048, 7.854], [4.497, 1.048, 7.854], [12.708, -3.621, 7.854], [4.664, -3.505, 8.384], [8.346, 1.164, 8.384], [6.928, -8.174, 8.384], [10.61, -3.505, 8.384], [1.694, -2.048, 8.793], [9.905, -6.717, 8.793], [3.958, -6.717, 8.793], [7.641, -2.048, 8.793], [0.797, -0.227, 8.791], [9.008, -4.896, 8.791], [3.061, -4.896, 8.791], [6.744, -0.227, 8.791], [4.669, -0.623, 9.193], [8.351, 4.046, 9.193], [6.933, -5.292, 9.193], [10.615, -0.623, 9.193], [3.47, -2.334, 9.752], [7.152, 2.336, 9.752], [5.734, -7.003, 9.752], [9.416, -2.334, 9.752], [5.342, -4.296, 10.273], [9.015, 0.364, 10.278], [3.078, 0.375, 10.282], [11.28, -4.319, 10.297], [3.252, -4.194, 10.822], [6.922, 0.486, 10.842], [0.989, 0.471, 10.831], [9.196, -4.197, 10.86], [6.226, -2.745, 11.248], [9.915, 1.909, 11.239], [8.482, -7.402, 11.248], [12.173, -2.767, 11.243], [5.324, -0.92, 11.229], [9.014, 3.732, 11.229], [7.594, -5.573, 11.244], [11.281, -0.94, 11.213], [3.233, -1.313, 11.625], [11.46, -5.986, 11.69], [5.508, -5.965, 11.62], [9.184, -1.318, 11.63], [2.057, -3.043, 12.169], [5.718, 1.654, 12.215], [4.323, -7.704, 12.17], [7.993, -3.025, 12.194], [1.669, -0.285, 12.729], [9.87, -4.951, 12.779], [3.937, -4.958, 12.684], [7.597, -0.28, 12.697], [5.425, -0.238, 13.284], [9.197, 4.417, 13.257], [7.717, -4.864, 13.33], [11.447, -0.281, 13.252], [4.812, -3.401, 13.711], [8.576, 1.189, 13.715], [2.507, 1.336, 13.702], [10.795, -3.416, 13.778], [3.9, -1.633, 13.57], [7.63, 2.988, 13.705], [6.141, -6.203, 13.581], [9.866, -1.623, 13.586], [1.855, -2.001, 14.07], [5.438, 2.687, 14.109], [4.088, -6.649, 14.017], [7.752, -1.891, 14.042], [6.652, -3.616, 14.7], [10.454, 0.916, 14.521], [4.324, 0.978, 14.511], [12.684, -3.789, 14.577], [7.963, -5.982, 16.275], [3.305, -2.284, 16.418], [12.674, -3.227, 16.377], [8.098, -0.108, 16.217], [5.604, -7.104, 16.318], [10.301, 1.333, 16.347], [10.223, -4.62, 16.348], [5.784, -1.211, 16.242], [5.65, -4.396, 16.226], [1.009, -0.534, 16.284], [10.287, -1.811, 16.292], [5.989, 1.557, 16.578], [3.508, 0.547, 16.435], [3.064, -5.07, 16.351], [7.999, 3.299, 15.874], [7.932, -3.108, 16.55], [4.991, 0.332, 18.788], [4.787, -5.528, 18.714], [9.738, 2.726, 18.686], [9.604, -3.154, 18.772], [2.549, -0.821, 18.761], [12.0, -1.951, 18.743], [7.412, 1.547, 18.758], [7.193, -4.381, 18.802], [2.597, 2.096, 18.75], [2.445, -3.665, 18.727], [7.398, 4.468, 18.627], [7.271, -1.348, 18.719], [4.909, -2.61, 18.675], [0.199, 0.911, 18.718], [9.713, -0.239, 18.7], [5.01, 3.26, 18.749], [1.789, 0.716, 21.118], [11.275, -0.451, 21.118], [6.604, 3.05, 21.118], [6.46, -2.786, 21.118], [4.196, 1.883, 21.118], [4.053, -3.953, 21.118], [9.011, 4.218, 21.118], [8.868, -1.618, 21.118], [4.125, -1.035, 21.118], [3.982, -6.871, 21.118], [8.939, 1.3, 21.118], [8.796, -4.537, 21.118], [6.389, -5.704, 21.118], [1.718, -2.202, 21.118], [11.203, -3.369, 21.118], [6.532, 0.132, 21.118], [7.97, -5.898, 23.473], [3.298, -2.397, 23.473], [12.784, -3.564, 23.473], [8.113, -0.062, 23.473], [5.562, -7.066, 23.473], [10.52, 1.105, 23.473], [10.377, -4.731, 23.473], [5.706, -1.229, 23.473], [5.634, -4.148, 23.473], [0.963, -0.646, 23.473], [10.449, -1.813, 23.473], [5.777, 1.689, 23.473], [3.37, 0.522, 23.473], [3.227, -5.315, 23.473], [8.184, 2.856, 23.473], [8.041, -2.98, 23.473]]}, "notes_on_the_results": {"warnings": ["By PET-MAD's energies of known phases, these two would react, by 0.23 eV an atom. This is their contact before any new phase has grown."]}, "run_times": ["search of a film's placings with PET-MAD (160 atoms): 133 s on 16 vCPUs (Intel Xeon).", "r²SCAN+rVV10 relaxation of a slab, 5 runs (64 to 160 atoms): 94 to 1,328 s each on 16 vCPUs (Intel Xeon)."]}